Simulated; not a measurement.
{"formula": "Ba2HfOS3", "space_group": "Immm", "property": "phonon spectrum", "method": {"name": "harmonic phonons by finite displacements in r²SCAN", "program": "The DFT code for the forces and phonopy 4.13 for the interpolation, with our own scripts for the force constants and sums", "known_error": "In our tests of r²SCAN on insulators without moments, the highest optical frequency at Γ, without any longitudinal shift, was typically 1.3% from the measured one (91 crystals) and the entropy at 298 K 1.2% (62), with nine in ten within about 6 and 4%, but one soft polar mode was 30% too low."}, "notes": ["The force constants are from frozen waves at 5 distinct wavevectors, on a superlattice that is at least 8 Å across.", "The LO–TO splitting is from Born charges and ε∞ found by perturbation theory with r²SCAN.", "The optical frequencies at Γ are without the shift of the longitudinal modes.", "The sums over the modes are given whether or not the crystal survives to each temperature, and leave out anharmonicity and thermal expansion.", "An instability between the calculated wavevectors could be missed, as could a weak one to a uniform strain.", "The Debye temperature is that of a Debye spectrum with the same mean frequency, and can lie far from the usual one, which rests on the sound waves.", "The dispersion's lines are in the reciprocal axes of the conventional cell, and run from Γ up to the wave that doubles the primitive cell. A point with * is interpolated, which is least sure for the lowest branches, and can make a real mode imaginary. At ζ = 0 the longitudinal modes have their shift for that direction. On a superlattice under 10 Å across, a low mode with * can be off by half or more, as one was in our test of HfVGe.", "Wavevectors q are in the reciprocal axes of the conventional cell.", "The values leave out spin–orbit coupling.", "The remaining notes are on the crystal's structure and ground state.", "The gap in r²SCAN is typically 20 to 30% too narrow, by our tests."], "caution": "Some of these results are doubtful; see the notes after them.", "values": {"has_imaginary_modes": null, "highest_frequency_cm-1": 687, "optical_frequencies_at_gamma_cm-1": [16, 58, 64, 79, 86, 115, 140, 154, 162, 165, 177, 180, 193, 216, 294, 297, 356, 358], "highest_longitudinal_frequency_at_gamma_cm-1": 524, "frequencies_at_zone_boundary_cm-1": {"q = (0, 0, 1)": [14, 23, 47, 49, 60, 67, 75, 82, 102, 141, 160, 163, 165, 173, 178, 212, 285, 306, 318, 356, 358], "q = (1/2, 1/2, 0)": [22, 45, 58, 82, 104, 105, 118, 145, 152, 156, 158, 174, 193, 221, 236, 239, 255, 280, 289, 376, 663], "q = (0, 1/2, 1/2)": [54, 56, 63, 68, 73, 85, 96, 109, 139, 146, 167, 167, 186, 200, 233, 250, 274, 279, 297, 356, 415], "q = (1/2, 0, 1/2)": [59, 64, 69, 82, 83, 87, 129, 137, 160, 169, 179, 187, 195, 202, 232, 257, 260, 266, 288, 340, 687]}, "dispersion_cm-1": {"(ζ, 0, 0)": {"ζ = 0": [0, 0, 0, 16, 64, 76, 79, 86, 115, 154, 162, 165, 168, 180, 193, 216, 233, 294, 297, 358, 524], "ζ = 1/4*": [40, 45, 66, 76, 84, 92, 97, 118, 146, 156, 161, 184, 184, 199, 208, 230, 235, 283, 291, 352, 614], "ζ = 1/2*": [59, 64, 74, 75, 84, 87, 130, 136, 159, 169, 181, 187, 196, 202, 231, 254, 260, 270, 288, 340, 687], "ζ = 3/4*": [55, 56, 67, 74, 76, 77, 106, 118, 144, 153, 167, 179, 180, 196, 208, 219, 268, 271, 289, 352, 582], "ζ = 1": [14, 23, 47, 49, 60, 67, 75, 82, 102, 141, 160, 163, 165, 173, 178, 212, 285, 306, 318, 356, 358]}, "(0, ζ, 0)": {"ζ = 0": [0, 0, 0, 43, 58, 64, 79, 86, 115, 140, 160, 162, 177, 180, 193, 216, 281, 294, 297, 356, 393], "ζ = 1/4*": [37, 42, 61, 65, 70, 83, 86, 99, 105, 143, 165, 173, 183, 188, 206, 234, 285, 289, 290, 356, 405], "ζ = 1/2*": [49, 56, 61, 73, 79, 85, 90, 109, 139, 146, 166, 167, 194, 200, 224, 262, 264, 282, 298, 356, 415], "ζ = 3/4*": [42, 45, 67, 67, 68, 80, 92, 100, 102, 144, 163, 163, 177, 189, 220, 220, 281, 289, 300, 356, 397], "ζ = 1": [14, 23, 47, 49, 60, 67, 75, 82, 102, 141, 160, 163, 165, 173, 178, 212, 285, 306, 318, 356, 358]}, "(0, 0, ζ)": {"ζ = 0": [0, 0, 0, 16, 58, 64, 79, 94, 115, 140, 154, 162, 165, 177, 180, 215, 293, 297, 323, 356, 358], "ζ = 1/4*": [9, 11, 18, 24, 58, 63, 79, 91, 115, 140, 155, 162, 165, 177, 179, 215, 291, 299, 322, 356, 358], "ζ = 1/2*": [14, 16, 28, 47, 59, 60, 77, 83, 113, 141, 158, 161, 165, 177, 177, 214, 288, 302, 321, 356, 358], "ζ = 3/4*": [14, 22, 39, 55, 60, 64, 75, 78, 107, 141, 160, 161, 165, 175, 178, 212, 286, 305, 319, 356, 358], "ζ = 1": [14, 23, 47, 49, 60, 67, 75, 82, 102, 141, 160, 163, 165, 173, 178, 212, 285, 306, 318, 356, 358]}}, "density_of_states": {"bin_width_cm-1": 40, "percent_of_modes": [1, 18, 16, 12, 18, 8, 9, 8, 2, 3, 1, 1, 0, 0, 1, 1, 1, 0]}, "mean_frequency_cm-1": 184, "mean_frequency_by_element_cm-1": {"Ba": 86, "Hf": 129, "O": 330, "S": 219}, "debye_temperature_of_the_mean_frequency_K": 353, "widest_gap_cm-1": 17, "branch_groups": [{"branches": 19, "range_cm-1": [0, 323], "kinetic_energy_percent": {"S": 42, "Ba": 32, "Hf": 16, "O": 11}}, {"branches": 2, "range_cm-1": [340, 687], "kinetic_energy_percent": {"O": 50, "S": 49}}], "zero_point_energy_meV_per_atom": 34.3, "vibrational_free_energy_meV_per_atom": {"50 K": 33, "100 K": 29, "200 K": 9, "298 K": -21, "600 K": -157, "1000 K": -395}, "vibrational_entropy_J_per_K_mol_atoms": {"50 K": 4.5, "100 K": 12.5, "200 K": 25.2, "298 K": 34.0, "600 K": 50.7, "1000 K": 63.2}, "isochoric_heat_capacity_J_per_K_mol_atoms": {"50 K": 7.8, "100 K": 15.2, "200 K": 21.1, "298 K": 22.9, "600 K": 24.4, "1000 K": 24.7}, "isochoric_specific_heat_at_298_K_J_per_g_K": 0.284, "mean_on_site_force_constant_N_per_m": {"Ba": 73, "Hf": 219, "O": 130, "S": 103}, "rms_displacement_along_one_axis_at_298_K_Å": null, "rms_displacement_along_one_axis_at_0_K_Å": null, "rms_displacement_by_axis_at_298_K_Å": null}, "structure": {"cell": {"a": 4.142, "b": 5.037, "c": 16.272}, "sites": [["Ba", "4i", 0, 0, 0.3543], ["Hf", "2a", 0, 0, 0], ["O", "2b", 0, 0.5, 0.5], ["S", "2d", 0.5, 0, 0.5], ["S", "4i", 0, 0, 0.16]], "relaxed_in": "r²SCAN", "starting_structure": "a calculated one from the Alexandria database"}, "ground_state": {"method": "r²SCAN", "program": "dft", "energy_above_hull_meV_per_atom": 53, "magnetic_order": "none"}, "notes_on_the_results": {"notes": ["The zone's boundary is listed only where a wave doubles the cell. The softest mode there has 58% of its kinetic energy on Hf, 27% on O and 14% on S, and moves the atoms mostly along b. O moves furthest.", "A mode at Γ or on the zone's boundary is too soft, beside the calculation's noise, to be sure of its frequency or that it's real, so the displacements are unsettled and may be far off, and the sums at 50 to 200 K are less sure than the rest."]}, "run_times": {"this_property": ["r²SCAN single point, 38 runs: from 14 s (7 atoms, 120 k-points) to 44 s (14 atoms, 60 k-points) on 4 vCPUs (AMD EPYC), summing to 21 min.", "r²SCAN DFPT permittivity and Born charges with their ground state (7 atoms, 100 k-points, further k-points of its own for the field's response): 20 s on 16 vCPUs (AMD EPYC).", "phonopy, phonon spectrum and thermal properties from given force constants (7 atoms): 2 s on 4 vCPUs (AMD EPYC).", "phonopy, phonon density of states from given force constants (7 atoms): 2 s on 4 vCPUs (AMD EPYC).", "phonopy, phonon dispersion from given force constants (7 atoms): 2 s on 4 vCPUs (AMD EPYC).", "Together these used 90 vCPU-minutes."]}}